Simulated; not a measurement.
{"formula": "SnTaS4", "space_group": "C2/m", "property": "Mössbauer parameters", "of": {"nucleus": "119Sn"}, "method": {"name": "r²SCAN+rVV10", "program": "dft", "known_error": "In our tests its isomer shifts missed 27 measured ones by 0.12 mm/s on average, and its splittings were typically a quarter off, and too large for tin(II)."}, "notes": ["The parameters are for atoms at rest. Velocities are for the γ ray of 23.87 keV. The splitting has the sign of eQVzz, for the excited level's tabulated quadrupole moment Q of −132 mb (Stone, IAEA, INDC(NDS)-0833, 2021).", "The isomer shift is against CaSnO₃ or SnO₂, from the density at the nucleus by a straight line that is fitted to the measured shifts of 27 sites. How well it ranks similar crystals hasn't been tested.", "Spin–orbit coupling is left out, which can move the gradients at and beside Sn and Ta. In our tests it moved some heavy elements' by next to nothing, and Bi's in Bi₂Se₃ by over half."], "values": {"sites": {"Sn": {"isomer_shift_mm_per_s": 1.96, "quadrupole_splitting_mm_per_s": -0.4, "Vzz_1e21_V_per_m2": 4.84, "asymmetry": 0.23, "Vzz_axis": "towards a neighbouring S"}}}, "structure": {"cell": {"a": 13.162, "b": 3.541, "c": 6.467, "beta": 118.77}, "sites": [["Sn", "2a", 0, 0, 0], ["Ta", "2d", 0, 0.5, 0.5], ["S", "4i", 0.1228, 0, 0.7772], ["S", "4i", 0.3769, 0, 0.688]], "relaxed_in": "r²SCAN+rVV10", "starting_structure": "a calculated one from the Open Quantum Materials Database"}, "ground_state": {"method": "r²SCAN+rVV10", "program": "dft", "energy_above_hull_meV_per_atom": 57, "magnetic_order": "none"}, "notes_on_the_results": {"notes": ["By Löwdin's projections, Sn's valence shell holds 1.38 s and 1.89 p electrons, of which the p orbital along the axis of Vzz holds 0.62 electrons, and the two across it 0.63 each on average. These counts move charge from anions to cations, so they compare only between sites with like neighbours, and to about 0.03 electron. In our tests an imbalance of under 0.2 electron followed the gradient poorly. In a few test crystals an s electron was worth about +3.6 mm/s of shift, and a p electron −0.4."]}, "run_times": {"this_property": ["r²SCAN+rVV10 single point with electric field gradients, 2 runs (6 atoms): 8 s (1,500 k-points) and 11 s (3,072 k-points) on 16 vCPUs (AMD EPYC).", "r²SCAN+rVV10 single point (6 atoms, 768 k-points): 27 s on 16 vCPUs (Intel Xeon).", "Together these used 12 vCPU-minutes."]}}